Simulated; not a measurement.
{"formula": "La2MnPt4Si3", "space_group": "P-4m2", "property": "relaxed structure and formation energy", "method": {"name": "r²SCAN", "program": "our DFT code", "known_error": "On magnetic metals in our tests, it missed measured formation enthalpies by 0.08 eV per atom and volumes by 2% on average. Its competing phases and elements may have used any of our builds. Put on one zero, their energies agreed within 0.13 meV per atom in nine of ten, but about one magnetic run in fifty ended in another state."}, "notes": ["A learned potential took the relaxation's first steps, and DFT finished it. No distortion of lower symmetry was looked for, except any that an order of spins or orbitals brings, so the crystal may be unstable against one.", "The values with spin–orbit coupling rest on a further run, with no atom moved and the spins started along c. All the others leave it out. In our tests on six compounds, our DFT code and VASP differed by 0.01 eV per atom on average in the coupling's effect on the formation energy.", "The hull is built from a list of measured and predicted phases of these elements, in the same method. Most of those were relaxed by a learned potential and then loosely by DFT, which in a few left the potential's cell as it was.", "In our tests the cohesive energies of 22 transition metals missed by 0.4 eV per atom on average, and a compound carries its elements' errors in proportion.", "The states at the Fermi level are averaged over about 0.1 eV.", "A label such as Pt1 counts that element's sites, in the structure's order.", "The formation energy is relative to double hcp La, antiferromagnetic δ-Mn (lower in r²SCAN than its usual form), fcc Pt and diamond Si.", "Our list of phases has no other structure of this formula, so none was compared.", "r²SCAN can give a metal moments that are too large, or that the real one lacks, and can choose the wrong order."], "structure": {"cell": {"a": 4.313, "c": 10.015}, "sites": [["La", "2g", 0, 0.5, 0.2499], ["Mn", "1a", 0, 0, 0], ["Pt", "1c", 0.5, 0.5, 0.5], ["Pt", "1d", 0, 0, 0.5], ["Pt", "2g", 0, 0.5, 0.8683], ["Si", "1b", 0.5, 0.5, 0], ["Si", "2g", 0, 0.5, 0.6257]], "relaxed_in": "r²SCAN", "before_relaxation": {"source": "a calculated one from the Alexandria database", "space_group": "P-4m2", "cell": {"a": 4.333, "c": 9.997}, "sites": [["La", "2g", 0, 0.5, 0.2458], ["Mn", "1a", 0, 0, 0], ["Pt", "1c", 0.5, 0.5, 0.5], ["Pt", "1d", 0, 0, 0.5], ["Pt", "2g", 0, 0.5, 0.8657], ["Si", "1b", 0.5, 0.5, 0], ["Si", "2g", 0, 0.5, 0.6251]]}}, "values": {"formation_energy_eV_per_atom": -1.112, "energy_above_hull_meV_per_atom": 9, "cohesive_energy_eV_per_atom": 5.89, "band_gap_eV": 0.0, "states_at_fermi_level_per_eV_per_atom": 0.44, "unenhanced_sommerfeld_coefficient_mJ_per_K2_per_mol_of_atoms": 1.03, "density_g_per_cm3": 10.67, "volume_Å3_per_atom": 18.63, "magnetic_order": "antiferromagnetic", "kind_of_order_is_decided_in_this_method": true, "net_moment_μB_per_formula_unit": 0.0, "formation_energy_with_spin_orbit_eV_per_atom": -1.1, "band_gap_with_spin_orbit_eV": 0.0, "states_at_fermi_level_with_spin_orbit_per_eV_per_atom": 0.47, "dimensions_of_bonding": 3, "is_polar": false, "nearest_neighbours_Å": {"Pt–Si": 2.43, "Mn–Pt": 2.53, "La–Pt": 3.27}, "neighbours": {"La": "8 Pt (4 at 3.27 and 4 at 3.30 Å), 6 Si (4 at 3.29 and 2 at 3.30 Å) and 2 Mn at 3.30 Å [1 more Si at 3.76 Å]", "Mn": "4 Pt at 2.53 Å, 4 Si at 3.05 Å and 4 La at 3.30 Å", "Pt1 and Pt2": "4 Si at 2.50 Å, 4 Pt at 3.05 Å and 4 La at 3.30 Å", "Pt3": "3 Si (1 at 2.43 and 2 at 2.53 Å), 2 Mn at 2.53 Å and 4 La at 3.27 Å", "Si1": "4 Pt at 2.53 Å, 4 Mn at 3.05 Å and 4 La at 3.30 Å [distorted cuboctahedron]", "Si2": "5 Pt (1 at 2.43 and 4 at 2.50 Å) and 4 La at 3.29 Å [1 more La at 3.76 Å]"}, "shortest_distances_of_other_pairs_Å": {"Si–Si": 3.96}, "lowest_mixture_of_other_formulas": [{"formula": "LaPt2Si2", "space_group": "P4/nmm", "share_of_atoms": 0.5, "formation_energy_eV_per_atom": -1.189, "structure_is_from": "the Materials Project"}, {"formula": "LaPtSi", "space_group": "I4_1md", "share_of_atoms": 0.3, "formation_energy_eV_per_atom": -1.249, "structure_is_from": "the Materials Project"}, {"formula": "MnPt", "space_group": "P4/mmm", "share_of_atoms": 0.2, "formation_energy_eV_per_atom": -0.76, "structure_is_from": "the Materials Project"}], "energy_above_that_mixture_meV_per_atom": 9}, "run_times": {"relaxation_and_ground_state": ["The learned potential PET-OMat, first guess at the structure, which DFT may not use (10 atoms): 7 s on 4 vCPUs (Intel Xeon).", "Our DFT code, r²SCAN single point, 3 runs (10 atoms, spin-polarised): from 16 s (64 k-points) to 23 s (324 k-points, light settings) on 4 vCPUs (AMD EPYC), summing to 62 s.", "Our DFT code, r²SCAN single point, 12 runs (spin-polarised): from 12 s (10 atoms, 512 k-points, light settings) to 92 s (40 atoms, 128 k-points, light settings) on 16 vCPUs (AMD EPYC), summing to 6.3 min.", "Our DFT code, r²SCAN relaxation, 3 runs (spin-polarised, 5 steps): from 16 s (10 atoms, 196 k-points) to 64 s (40 atoms, 49 k-points) on 16 vCPUs (AMD EPYC), summing to 1.8 min.", "Our DFT code, r²SCAN single point with band energies (40 atoms, 128 k-points, bands at 48 k-points, spin-polarised): 2.7 min on 16 vCPUs (AMD EPYC).", "Our DFT code, r²SCAN single point with density of states (40 atoms, 25 k-points, 200-point k-mesh for the density of states, spin-polarised): 74 s on 16 vCPUs (AMD EPYC).", "Our DFT code, r²SCAN+SOC single point with density of states (40 atoms, 25 k-points, 200-point k-mesh for the density of states): 97 s on 16 vCPUs (AMD EPYC).", "Together these used 3.7 vCPU-hours."]}}